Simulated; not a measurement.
{"formula": "PdSnF6", "space_group": "P-31c", "property": "altermagnetism and spin splitting", "method": {"name": "r²SCAN", "program": "dft", "known_error": "Its classing of a given order agreed with a second analysis for all 137 antiferromagnets in our tests, so it is as sure as the calculated order and structure."}, "notes": ["The values leave out spin–orbit coupling.", "The remaining notes are on the crystal's structure and ground state.", "r²SCAN can choose the wrong magnetic order, or give one to a crystal that really has none."], "caution": "The crystal's structure or ground state is in some doubt; see the notes after the results.", "structure": {"cell": {"a": 5.083, "c": 9.83}, "sites": [["Pd", "2c", "1/3", "2/3", 0.25], ["Sn", "2b", 0, 0, 0], ["F", "12i", -0.0005, 0.3159, 0.1173]], "relaxed_in": "r²SCAN", "starting_structure": "a calculated one from the Alexandria database"}, "values": {"is_altermagnet": false, "largest_spin_moment_within_a_sphere_μB": 1.46}, "ground_state": {"method": "r²SCAN", "program": "dft", "energy_above_hull_meV_per_atom": 6, "magnetic_order": "antiferromagnetic"}, "notes_on_the_results": {"notes": ["In the calculated order, spins are parallel out to 5.08 Å, and opposed in all of the Pd–Pd pairs at 5.72 Å and in all at 7.66 Å. The real crystal's pattern can be another.", "It isn't an altermagnet, since an inversion takes one spin's atoms to the other's, which makes the two spins' bands the same at every k-point. None of the orders that were searched is one.", "The remaining notes are on the crystal's structure and ground state.", "The crystal lies 6 meV per atom above another structure of this formula, one built by analogy with a form of NiSnF₆, in space group R-3.", "Without a U, the gap in r²SCAN of a compound with moments on an open d shell can be several times too narrow."]}}